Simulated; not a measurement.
{"formula": "Sr2Mg4SnGe3", "space_group": "P-4m2", "property": "Bader charges", "method": {"name": "r²SCAN, with Bader's analysis of the density", "program": "our DFT code", "known_error": "In our tests on over 100 crystals, our DFT code's and VASP's mean charges of an element differed by 0.01 e in the median, and by about 0.3 e at most, in perchlorates, where our DFT code's match a calculation with all the electrons."}, "notes": ["Sites are numbered by element in the order of the structure's list, and are given only where an element's atoms differ by 0.05 e or more.", "A Bader charge is not an oxidation state: in a salt it's usually smaller, and in an alloy it also counts how the atoms share the space.", "Our own script averages the atoms' charges, and gives any maximum of the density on a bond between two like atoms of a non-metal or metalloid to those atoms.", "Electrons between the atoms, as in an electride, count as an atom's unless the density has a maximum there.", "The values leave out spin–orbit coupling."], "structure": {"cell": {"a": 4.606, "c": 11.504}, "sites": [["Sr", "2g", 0, 0.5, 0.247], ["Mg", "1a", 0, 0, 0], ["Mg", "1b", 0.5, 0.5, 0], ["Mg", "2g", 0, 0.5, 0.6426], ["Sn", "1c", 0.5, 0.5, 0.5], ["Ge", "1d", 0, 0, 0.5], ["Ge", "2g", 0, 0.5, 0.8675]], "relaxed_in": "r²SCAN", "starting_structure": "a calculated one from the Alexandria database"}, "values": {"mean_charges_e": {"Sr": 1.37, "Mg": 1.49, "Sn": -1.5, "Ge": -2.4}, "charges_of_unlike_sites_e": {"Mg1": 1.51, "Mg2": 1.51, "Mg3": 1.46, "Ge1": -1.51, "Ge2": -2.84}, "mean_basin_volumes_Å3": {"Sr": 21.4, "Mg": 7.5, "Sn": 39.9, "Ge": 43.8}}, "ground_state": {"method": "r²SCAN", "program": "our DFT code", "energy_above_hull_meV_per_atom": 44, "magnetic_order": "none"}, "run_times": {"this_property": ["Our DFT code, r²SCAN single point with Bader charges (10 atoms, 384 k-points): 38 s on 4 vCPUs (AMD EPYC)."]}}